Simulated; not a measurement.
{"formula": "CsK2Ag3Bi2", "space_group": "R-3m", "property": "lattice thermal conductivity", "of": {"temperature_K": 600}, "method": {"name": "the phonons' Boltzmann equation with three-phonon, four-phonon and isotope scattering, and wave-like tunnelling between branches, on forces from r²SCAN+rVV10", "program": "The DFT code, phono3py 4.13 and FourPhonon 1.3, with our own scripts for the force constants", "known_error": "In our tests near 300 K, some in PBEsol, crystals that were too anharmonic for this method or had imaginary modes came out at 0.3 to 4 times the measured value."}, "notes": ["Cs and K are ordered here on sites with like surroundings, over which a real sample may mix them at random. The conductivity is the ordered model's. Scattering by disorder is left out, so the disordered alloy's may be several times lower, above all where it mixes unlike masses.", "Wavevectors q are in the reciprocal axes of the conventional cell.", "The vibrations are calculated without spin–orbit coupling, which can shift them with such heavy atoms.", "The remaining notes are on the crystal's structure and ground state.", "The gap in r²SCAN+rVV10 is typically 20 to 30% too narrow, by our tests.", "With spin–orbit coupling a gap in r²SCAN+rVV10 is usually too narrow, so it needn't be nearer the real one than the gap without."], "caution": "Some of these results are doubtful; see the notes after them.", "structure": {"cell": {"a": 6.249, "c": 23.286}, "sites": [["Cs", "3a", 0, 0, 0], ["K", "6c", 0, 0, 0.4166], ["Ag", "9d", 0.5, 0, 0.5], ["Bi", "6c", 0, 0, 0.2581]], "relaxed_in": "r²SCAN+rVV10", "starting_structure": "a calculated one from the Open Quantum Materials Database"}, "values": {"conductivity_W_per_m_K": null}, "ground_state": {"method": "r²SCAN+rVV10", "program": "dft", "energy_above_hull_meV_per_atom": 0, "magnetic_order": "none"}, "notes_on_the_results": {"notes": ["The conductivity isn't settled, since in displacements as large as thermal motion's at 600 K the cubic forces are 37.2% of the harmonic ones, and we trust force constants of the lattice at rest only up to 30%. The fitted force constants give no imaginary phonon.", "Its phonons' widths are on average 26.7% of their frequencies, counting none as over 100%, where we trust this perturbation theory only up to 8%. Without four-phonon scattering, whose calculated rates are unsure once they are so high, the mean width would be 4.9%. The solution itself came to 0.24 W/(m K), as a mean over directions. That and the figures below may be far off, and count as no values. In our tests, crystals that were too anharmonic mostly came out at 0.4 to 0.9 times their measured conductivities, but CuI at 4 times. The force constants were fitted to the forces in 108 randomly displaced supercells, with Born charges found by perturbation theory with r²SCAN.", "By direction, the solution came to 0.23 W/(m K) in the plane of a and b, and 0.25 along c.", "The heat capacity is 1.26 MJ/(m³ K). In displacements as large as classical thermal motion's, the cubic forces are 37% of the harmonic ones. The strongest bonds set that figure, which says little of a loosely held atom. Over all the modes, most of which carry little heat, the phonons' widths are on average 26.7% of their frequencies, and would be 4.9% without four-phonon scattering. Four-phonon collisions make 30% of the scattering of those that carry the heat.", "Half of the heat is carried by phonons below 19 cm⁻¹, and nine tenths below 78, in a spectrum that reaches 182 and whose widest gap runs from 122 to 147. Half is carried by free paths of over 6.9 nm, in modes that hold 0.58% of the heat capacity. Half is carried by phonons that are faster than 1.3 km/s, and half by those that live longer than 4.8 ps. These medians follow whichever modes still carry the heat, so more scattering can raise them.", "By frequency, in steps of 10 cm⁻¹ from zero, the shares of the heat are 11, 43, 21, 8, 1, 1, 1, 3, 2 and 3%, with 4% above 100. By branch, counted from the lowest at each wavevector, the first 6 carry 22, 34, 28, 1, 0 and 0%, and the other 18 together 15%.", "These are the 8 modes with the largest shares of the heat on this mesh of 1,521 wavevectors, each with its number of equivalent wavevectors, its frequency, speed and lifetime, and their joint share: branch 3 at q = (1/13, 0, 0), ×6, 12 cm⁻¹, 2.4 km/s, 18 ps, 7.3%; branch 2 at q = (1/13, 0, 0), ×6, 8 cm⁻¹, 1.6 km/s, 19 ps, 3.4%; branch 2 at q = (1/13, 0, 1/3), ×6, 11 cm⁻¹, 1.6 km/s, 22 ps, 3.3%; branch 3 at q = (0, 1/13, 1/3), ×6, 18 cm⁻¹, 2.4 km/s, 8.0 ps, 2.9%; branch 3 at q = (0, 0, 1/3), ×2, 11 cm⁻¹, 2.2 km/s, 22 ps, 2.9%; branch 3 at q = (1/13, 0, 1/3), ×6, 16 cm⁻¹, 2.3 km/s, 7.3 ps, 2.4%; branch 2 at q = (1/13, 1/13, 1/3), ×12, 13 cm⁻¹, 1.5 km/s, 9.5 ps, 2.1%; branch 1 at q = (1/13, 0, 0), ×6, 6 cm⁻¹, 1.4 km/s, 16 ps, 2.0%. The modes nearest Γ also stand for the longer waves that the mesh misses, so their shares, and those of the lowest frequencies, depend on the mesh. The four-phonon rates are sampled at random, so the lifetime and share of a mode that is scattered mostly that way can be far off.", "It would be 50% higher without four-phonon scattering, the same with one isotope of each element, and the same by relaxation times. Tunnelling between modes gives 34% of it, or 0.08 W/(m K), which is left out of the shares of the heat above. Our own correction for the longest sound waves, which phono3py's mesh samples poorly, gives 9% of the conductivity. In grains of 100 nm, whose walls scatter every phonon, it is 0.22 W/(m K), or 92% as much. That includes 0.08 W/(m K) of tunnelling, which was calculated again with the walls' scattering added to the modes' widths. Of the heat in those grains, tunnelling aside, half is carried below 20 cm⁻¹ and nine tenths below 81, and the lowest three branches carry 81%. With tunnelling, the conductivity within such a grain is 0.22 W/(m K) along a, 0.22 along b and 0.22 along c. Tunnelling isn't calculated again for the mean values without four-phonon scattering and with one isotope of each element, but is held at 0.08 W/(m K).", "By the fitted force constants, the lowest optical mode at Γ is 47 cm⁻¹, moving the atoms mostly along c, with 78% of its kinetic energy on Cs and 16% on Bi; and the lowest mode of the waves that double the cell, at q = (0, 0, 3/2), is 26 cm⁻¹, moving the atoms mostly perpendicular to c, with 48% of its kinetic energy on Bi and 45% on Ag. Under 40 cm⁻¹ the fit can be off by tens of cm⁻¹, and can hide a weak instability. A mode can be low because its atoms are heavy, so these shares needn't show which atom is held most loosely.", "At 600 K its phonons are strongly damped. Heat then also shifts their frequencies, which is left out, and can change the value by a third or more.", "A separate calculation of its harmonic spectrum, by frozen waves, found no imaginary mode at its own wavevectors."]}, "run_times": {"this_property": ["Drawing of randomly displaced supercells: 2 s on 4 vCPUs (Intel Xeon).", "r²SCAN+rVV10 single point, 96 runs: from 6 s (40 atoms, 4 k-points) to 42 s (40 atoms, 12 k-points) on 16 vCPUs, summing to 28 min.", "r²SCAN+rVV10 single point, 16 runs (24 atoms): from 25 s to 44 s (both of those: 2×2×2 k-mesh) on 4 vCPUs (Intel Xeon), summing to 8.4 min.", "r²SCAN DFPT permittivity and Born charges with their ground state (8 atoms, 108 k-points, 864-point k-mesh for the density and further k-points of its own for the field's response): 4.7 min on 16 vCPUs (Intel Xeon).", "phono3py and FourPhonon, phonon Boltzmann transport with three-phonon scattering and randomly sampled four-phonon processes, after a fit of force constants to given forces (8 atoms, 1,521 three-phonon q-points): 3.4 min on 16 vCPUs (Intel Xeon).", "Together these used 10 vCPU-hours."]}}